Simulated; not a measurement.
{"molecule": "IrCp(CO)(NCMe)", "what": "The cross section and rate for the ionisation of (acetonitrile)(carbonyl)(cyclopentadienyl)iridium by electrons, with its polarisability, in the gas", "formula": "C8H8IrNO", "ligands": {"Cp": "cyclopentadienyl", "CO": "carbonyl", "NCMe": "acetonitrile"}, "about": "Each species is calculated as one molecule in vacuum, in its lowest form found. Molecules are chosen to fill series, and some have never been made.", "note": "IrCp(CO)(NCMe) has 1 further Ir–C contact at a bonding distance (2.06 Å).", "series": ["The ions of MCp(CO)(NCMe), in the gas", "The ions of IrCp(CO)L (L neutral), in the gas"], "method": {"structure": "The lowest form found of the neutral, a singlet, from starts that the learned potential OrbMol-v2 proposed. It was relaxed in ωB97X-D3(BJ), in PySCF.", "cross_section": "The binary-encounter-Bethe (BEB) model of Kim and Rudd (Phys. Rev. A 50, 3954), a formula with no fitted constant, on the binding and kinetic energies of Hartree–Fock orbitals from PySCF 2.15.1. Those are in def2-TZVP. The level with the largest share (97%) of the orbital that ωB97X-D3(BJ)'s ion lacks is moved to ωB97M-V's vertical ionisation energy, as is any that lies above that, and the others keep Hartree–Fock's energies, which are often too deep. The rates depend strongly on those levels, so they're rougher than the peak. It's the total over all the ions that a collision gives, but leaves out excitation followed by autoionisation. Orbitals of like energies are listed together. Atoms beyond Ne have that basis uncontracted, and SBKJC core potentials, after Huo and Kim (Chem. Phys. Lett. 319, 576). Ionisation from those cores is left out.", "on_G₀W₀'s_levels": "The same sum, on ωB97X-D3(BJ)'s orbitals in that basis, with their binding energies from PySCF's G₀W₀ (density-fitted, by analytic continuation), and with no level moved. Each estimates a band of the photoelectron spectrum, without spin–orbit coupling, though beyond about 20 eV a real band often breaks up into satellites. Levels that DFT puts deeper than 40 eV only keep DFT's energies, and are marked so. A level's make-up is Löwdin's, in the free atoms' orbitals.", "dipole_and_polarisability": "ωB97M-V without its VV10 term, in PySCF, with all electrons in x2c-TZVPPall and diffuse functions. The polarisability is the electronic part alone, from the dipole in small static fields."}, "checks_against_measurements": ["On 1 measured peak cross section of a transition metal's compound, BEB on Hartree–Fock's levels is off by 0.30 Å² (2.0%), but that is too few to judge. BEB on G₀W₀'s levels is off by 9.7%.", "The rates, and the cross sections away from the peak, aren't checked.", "On 23 measured first photoelectron bands of transition metals' compounds (mostly closed shells), G₀W₀ is off by a mean of 0.25 eV (2.6%) and at most 0.7 eV, which passes the limit of 5% that was set beforehand. Their deeper levels aren't checked.", "On 16 measured polarisabilities (of hydrides, halides, three metallocenes and OsO4), ωB97M-V is off by a mean of 0.31 Å³ (3.6%), which passes the limit of 6% that was set beforehand, as do its trends. It had no case like this one, so this counts as unchecked."], "vertical_ionisation_energy_eV": {"ωB97M-V": 7.44, "PBE0-D3(BJ)": 7.4, "r²SCAN-D4": 7.36, "B2GP-PLYP-D3(BJ)": 7.49}, "Hartree–Fock_orbitals_[binding_eV,kinetic_eV,electrons]": [[7.6, 38.7, 2, "moved to the ionisation energy"], [9.6, 47.8, 2], [10.3, 53.8, 2], [10.6, 46.0, 4], [11.7, 43.5, 2], [13.3, 39.2, 2], [13.6, 42.2, 2], [15.0, 35.9, 6], [15.4, 43.6, 2], [16.0, 33.7, 4], [16.2, 32.0, 2], [16.9, 38.2, 4], [16.9, 49.4, 2], [18.3, 51.6, 2], [18.8, 41.7, 2], [20.1, 27.4, 2], [20.8, 36.4, 4], [21.6, 62.0, 2], [27.1, 40.1, 6], [32.7, 41.4, 2], [33.2, 52.7, 2], [40.0, 76.9, 2], [66.7, 59.9, 6], [114.1, 45.7, 2], [306.9, 435.9, 16], [423.6, 602.2, 2], [561.1, 794.4, 2]], "BEB_cross_section_Å²": {"8 eV": 0.13, "10 eV": 0.66, "12 eV": 1.76, "15 eV": 3.81, "20 eV": 8.42, "30 eV": 16.0, "50 eV": 22.7, "70 eV": 24.4, "100 eV": 24.1, "200 eV": 19.6, "500 eV": 11.7, "1000 eV": 7.17}, "its_peak": {"eV": 79, "Å²": 24.5}, "BEB_rate_coefficient_for_Maxwellian_electrons_m³_per_s": {"kT = 2 eV": {"value": 9.8e-16, "with_the_methods'_highest_and_lowest_ionisation_energies": [9.6e-16, 1e-15]}, "kT = 3 eV": {"value": 6.1e-15, "with_the_methods'_highest_and_lowest_ionisation_energies": [6e-15, 6.2e-15]}, "kT = 5 eV": {"value": 3.4e-14, "with_the_methods'_highest_and_lowest_ionisation_energies": [3.3e-14, 3.4e-14]}, "kT = 10 eV": {"value": 1.7e-13, "with_the_methods'_highest_and_lowest_ionisation_energies": [1.7e-13, 1.7e-13]}}, "on_G₀W₀'s_levels": {"G₀W₀_levels_[binding_eV,kinetic_eV,electrons,make-up]": [[7.4, 43.1, 2, "53% C 2p, 22% Ir 5d"], [8.3, 52.2, 2, "62% Ir 5d"], [8.6, 54.8, 2, "65% Ir 5d"], [9.1, 54.1, 2, "72% Ir 5d"], [10.1, 37.7, 2, "71% C 2p"], [10.7, 43.0, 2, "52% C 2p, 37% Ir 5d"], [12.2, 41.1, 2, "36% C 2p, 34% N 2p"], [12.3, 43.5, 2, "36% N 2p, 29% C 2p"], [13.3, 43.7, 2, "43% C 2p, 28% N 2p"], [13.7, 37.3, 6, "72% C 2p"], [14.5, 33.6, 4, "66% C 2p, 22% H 1s"], [14.9, 49.6, 2, "54% O 2p, 35% C 2p"], [15.1, 38.4, 4, "48% C 2p, 28% O 2p"], [15.4, 35.5, 2, "52% C 2p"], [15.9, 53.1, 2, "38% O 2p, 29% C 2p"], [16.7, 41.4, 2, "47% C 2p"], [18.1, 29.7, 2, "50% C 2p, 26% H 1s"], [18.4, 42.3, 2, "39% C 2p, 26% C 2s"], [18.5, 36.7, 2, "48% C 2p, 25% C 2s"], [18.5, 51.5, 2, "29% C 2s, 24% C 2p"], [23.1, 42.2, 4, "55% C 2s, 29% C 2p"], [23.9, 38.9, 2, "47% C 2s, 25% H 1s"], [27.5, 50.4, 2, "44% C 2s, 24% N 2s"], [27.8, 44.9, 2, "47% C 2s, 21% C 2p"], [33.7, 78.0, 2, "57% O 2s"], [59.8, 60.4, 6, "98% Ir 5p", "DFT's"], [103.0, 46.7, 2, "95% Ir 5s", "DFT's"], [280.8, 435.4, 16, "99% C 1s", "DFT's"], [392.2, 601.4, 2, "100% N 1s", "DFT's"], [524.3, 793.7, 2, "100% O 1s", "DFT's"]], "BEB_cross_section_Å²": {"8 eV": 0.132, "10 eV": 1.12, "12 eV": 2.68, "15 eV": 5.56, "20 eV": 11.6, "30 eV": 20.3, "50 eV": 27.4, "70 eV": 29.0, "100 eV": 28.3, "200 eV": 22.7, "500 eV": 13.4, "1000 eV": 8.17}, "its_peak": {"eV": 74, "Å²": 29.0}, "BEB_rate_coefficient_for_Maxwellian_electrons_m³_per_s": {"kT = 2 eV": 1.5e-15, "kT = 3 eV": 8.7e-15, "kT = 5 eV": 4.6e-14, "kT = 10 eV": 2.1e-13}, "agreement": "Its first level, at 7.39 eV, is 1% below ωB97M-V's vertical ionisation energy without its spin–orbit shift. Its peak is 18% above that on Hartree–Fock's levels, and its rate at kT = 3 eV is 44% above theirs."}, "in_ωB97M-V": {"dipole_moment_D": 3.75, "mean_polarisability_Å³": 19.8}, "atoms_in_ωB97X-D3(BJ)_Å": "Ir 0.000 0.000 0.000; C -0.948 -1.224 1.617; C -1.045 -1.881 0.340; C 0.281 -2.269 -0.083; C 1.187 -1.769 0.881; C 0.442 -1.120 1.922; H -1.778 -0.881 2.232; H -1.972 -2.140 -0.170; H 0.534 -2.819 -0.987; H 2.274 -1.830 0.827; H 0.871 -0.654 2.809; C -0.974 0.752 -1.370; O -1.594 1.218 -2.220; C 0.462 2.990 1.364; C 0.790 1.838 0.488; N 1.610 1.400 -0.289; H -0.480 3.445 1.029; H 1.267 3.739 1.338; H 0.313 2.638 2.396", "run_times": ["ωB97X-D3(BJ) relaxations of a neutral species, with its vibrations, and its single points in four functionals and with spin–orbit coupling, and its ions at that structure, its Hartree–Fock orbitals and its dipole in small fields, in PySCF (19 atoms): 1,534 s on 16 vCPUs (AMD EPYC).", "ωB97X-D3(BJ) single points of a neutral and its cation, with the neutral's Hartree–Fock orbitals and G0W0 levels, in PySCF (19 atoms): 200 s on 16 vCPUs (AMD EPYC)."]}